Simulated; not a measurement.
{"formula": "AuSbTe", "space_group": "P2_1/c", "property": "band gap", "method": {"name": "HSE06, without phonons or spin–orbit coupling, but for the values that name the coupling", "program": "dft", "known_error": "In our tests on 27 semiconductors to which it gave under 1 eV, HSE06 missed the measured gap by 0.2 eV on average."}, "notes": ["HSE06's band edges were sought on its k-mesh, at points where the ground state's bands lie at or near their edges, and where its own levels pointed to a narrower gap. So a place that symmetry doesn't fix is usually taken from those bands, and is only rough.", "The change that spin–orbit coupling makes to the gap is from HSE06 made self-consistent with it.", "The gap with the coupling is the one to compare with measurement.", "In our tests on 16 gaps under 4 eV, HSE06 with the coupling was 0.2 eV narrower than measured on average, and it can be 1 eV narrower in an ionic crystal.", "Coordinates of k are in the reciprocal axes of the conventional cell."], "caution": "The crystal's structure or ground state is in some doubt; see the notes after the results.", "structure": {"cell": {"a": 6.491, "b": 8.512, "c": 6.478, "beta": 101.37}, "sites": [["Au", "4e", 0.245, 0.011, 0.2368], ["Sb", "4e", 0.3719, 0.1144, 0.6316], ["Te", "4e", 0.1647, 0.6108, 0.336]], "relaxed_in": "r²SCAN+rVV10", "starting_structure": "a calculated one from the Alexandria database"}, "values": {"band_gap_eV": 0.15, "gap_type": "indirect", "valence_top_at": "near k = (0.38, 0.12, −0.36)", "conduction_bottom_at": "near k = (0.37, 0, 0.31)", "least_direct_gap_eV": 0.63, "least_direct_gap_at": "near k = (0.43, 0.01, 0.3)", "band_gap_with_spin_orbit_eV": 0.06, "least_direct_gap_with_spin_orbit_eV": 0.6}, "ground_state": {"method": "r²SCAN+rVV10", "program": "dft", "energy_above_hull_meV_per_atom": 39, "band_gap_eV": 0.0, "band_gap_with_spin_orbit_eV": 0.0, "magnetic_order": "none"}, "notes_on_the_results": {"notes": ["At their nearest, the two edges' k-points lie 0.28 Å⁻¹ apart.", "The remaining notes are on the crystal's structure and ground state.", "The crystal lies 39 meV per atom above another structure of this formula, one from OQMD in space group C2/c.", "The ground state's bands, in r²SCAN+rVV10, touch or overlap only slightly, and that functional can close a real gap.", "Spin–orbit coupling takes the ground state's density of states at the Fermi level from 0.02 to 0.05 per eV per atom."]}, "run_times": {"this_property": ["HSE06 single point with band energies, 3 runs (12 atoms, 48 k-points): from 30 s (bands at 14 k-points) to 35 s (bands at 3 k-points) on 32 vCPUs, summing to 97 s.", "HSE06 single point with band energies, 8 runs (12 atoms): from 19 s (12 k-points, bands at 7 k-points) to 48 s (45 k-points, bands at 21 k-points) on 16 vCPUs (AMD EPYC), summing to 4.1 min.", "HSE06+SOC single point with band energies, 3 runs (12 atoms, 45 k-points): from 5.6 min (bands at 3 k-points) to 9.5 min (bands at 21 k-points) on 16 vCPUs, summing to 24 min.", "Together these used 8.2 vCPU-hours."]}}